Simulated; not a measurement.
{"formula": "BiRhO3", "space_group": "C2/m", "property": "electric field gradients and quadrupole couplings", "method": {"name": "r²SCAN", "program": "dft", "known_error": "In our tests on 74 crystals, 83 quadrupole couplings of various elements lay typically 10% from the measured ones, and within 25% four times in five, though small ones can be far off."}, "notes": ["The gradients are for atoms at rest. Vzz is the tensor's principal value of largest size. A coupling is the size of eQVzz/h, for the isotope's tabulated quadrupole moment Q (Stone, IAEA, INDC(NDS)-0833, 2021, and for Bi arXiv:2503.19488). A site's number counts its element's sites in the structure's order. The gradients are calculated with harder PAW data than usual, which can change the gradients at elements other than Bi by about a tenth.", "Spin–orbit coupling is left out, which can move the gradients at and beside Bi. In our tests it moved some heavy elements' by next to nothing, and Bi's in Bi₂Se₃ by over half."], "caution": "Some of these results are doubtful; see the notes after them.", "values": {"sites": {"Bi": {"Vzz_1e21_V_per_m2": -70.4, "asymmetry": 0.31, "Vzz_axis": "at 19° to its shortest bond (to O)", "isotope": "209Bi", "quadrupole_coupling_size_MHz": 718, "highest_NQR_line_MHz": 119}, "Rh": {"Vzz_1e21_V_per_m2": -5.47, "asymmetry": 0.21}, "O1": {"Vzz_1e21_V_per_m2": -7.03, "asymmetry": 0.61, "isotope": "17O", "quadrupole_coupling_size_MHz": 4.35, "highest_NQR_line_MHz": 1.23}, "O2": {"Vzz_1e21_V_per_m2": -6.16, "asymmetry": 0.91, "isotope": "17O", "quadrupole_coupling_size_MHz": 3.81, "highest_NQR_line_MHz": 1.02}, "O3": {"Vzz_1e21_V_per_m2": 3.0, "asymmetry": 0.32, "isotope": "17O", "quadrupole_coupling_size_MHz": 1.86, "highest_NQR_line_MHz": 0.547}}}, "structure": {"cell": {"a": 10.125, "b": 4.041, "c": 6.602, "beta": 102.3}, "sites": [["Bi", "4i", 0.1123, 0, 0.3421], ["Rh", "4i", 0.3644, 0, 0.0849], ["O", "4i", 0.1583, 0, 0.9792], ["O", "4i", 0.3221, 0, 0.3766], ["O", "4i", 0.4259, 0, 0.8163]], "relaxed_in": "r²SCAN", "starting_structure": "a calculated one from the Alexandria database"}, "ground_state": {"method": "r²SCAN", "program": "dft", "energy_above_hull_meV_per_atom": 42, "magnetic_order": "none"}, "notes_on_the_results": {"notes": ["By Löwdin's projections, Bi's p orbital along the axis of Vzz holds 0.68 electrons, and the two across it 0.53 each on average. These counts move charge from anions to cations, so they compare only between sites with like neighbours, and to about 0.03 electron. In our tests an imbalance of under 0.2 electron followed the gradient poorly.", "Where the asymmetry is near 1, Vzz's sign and axis say little.", "The remaining notes are on the crystal's structure and ground state.", "Another structure of this formula, one built by analogy with a form of CaRhO₃, in space group Cmcm, lies 42 meV per atom below the crystal.", "Another structure of this formula, one from the Materials Project in space group Pnma, lies 17 meV per atom below the crystal.", "In r²SCAN, a gap as narrow as this crystal's is often half the real one, or less."]}, "run_times": {"this_property": ["r²SCAN single point with electric field gradients (10 atoms, 300 k-points, 800 eV cutoff): 38 s on 4 vCPUs (Intel Xeon).", "r²SCAN single point (10 atoms, 300 k-points): 27 s on 4 vCPUs (Intel Xeon).", "Together these used 4.3 vCPU-minutes."]}}